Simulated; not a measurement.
{"property": "adsorption energy", "adsorbate": "TiCl4", "adsorbate_name": "titanium tetrachloride", "adsorbate_formula": "Cl4Ti", "surface": "bare TiC(100)", "series": ["Adsorption of the compounds MCl4 on bare TiC(100), changing the central atom M", "Adsorption of TiCl4 on the bare (100) faces of cubic nitrides and carbides, changing the compound"], "definition": "The energy of the slab with one adsorbate, less those of the relaxed clean slab and the free adsorbate, so that a negative one means binding. It has no zero-point, thermal or spin–orbit term.", "method": "Plane-wave PAW DFT, with a dipole correction and Gaussian smearing of 0.2 eV, extrapolated to none. r²SCAN+rVV10 relaxed the slabs at a cutoff of 570 eV with a shifted 2×2 mesh, and their energies are single points with a Γ-centred 3×3 mesh. rev-vdW-DF2 and vdW-DF2 each relaxed the lowest structure and its references again, with no search of its own (so a looser form may be lower in it) and with the slab scaled to its own lattice, at 510 eV (570 for vdW-DF2). The free adsorbate is in a box, at Γ with 0.01 eV of smearing. The DFT code's cutoffs are the middle of a smooth edge, and its single points have its search for lower electronic states. The slab's runs have no spin, and that with the adsorbate was tested for a magnetic state.", "slab": "The slab was cut from the bulk crystal, with 4 atomic layers. The lowest 2 are held at the bulk's places. Its cell has 52 Ti and 52 C, and one adsorbate on one side, which is 0.82 per nm².", "search": "The learned potential PET-MAD with D3 and another learned potential proposed poses from 208 starts and 48 further moves. DFT took a few steps in 6 trials, and went on to relax 1. The search was for the whole molecule, and didn't look for its reactions, whose products may lie much lower. Starts were put in contact, so a barrier may lie between the gas and a structure here.", "known_errors": "Against 5 measured energies of small molecules on RuO₂, IrO₂ and TiN, r²SCAN+rVV10 failed our check. It missed them by 0.47 eV on average (41% of their mean), mostly binding too strongly. The other methods' errors in the energies were 31% in rev-vdW-DF2, 17% in vdW-DF2 and 36% in RPBE. None of those adsorbates had Cl or Ti. Against the RPA on its own structures, on Cu, Ru, Mo and TiN, r²SCAN+rVV10 bound molecules more strongly by 0.42 eV on average (44%, in 38 cases), and atoms and radicals by 0.45 eV (12%, in 17). rev-vdW-DF2 did so by 21% and 13%. In 70 random cases, two searches that were at least as thorough as this one differed by over 0.05 eV in five (by up to 1.2 eV, or about 50%), and in a sixth only one of them found a minimum with the molecule whole. So a lower structure is missed in a few per cent or more. In 25 cases, 1.3 to 2 times the area moved the energy by 0.02 eV on average (1%), and 0.19 at most. On ten metallic faces two more held layers moved CO's and O's energies by 0.06 eV on average (2%), and by 0.13 at most.", "adsorption_energy_eV": {"r²SCAN+rVV10": -3.1, "rev-vdW-DF2": -2.81, "vdW-DF2": -2.25}, "agreement": "The 3 functionals agree on the sign. They span 0.85 eV, or 27% of r²SCAN+rVV10's value.", "log10_of_the_desorption_rate_per_s": {"about": "Only an estimate, which takes the binding energy for the barrier. Its prefactor of 1e16 per second is assumed, and could be off by two or three powers of ten. Each 0.1 eV of error in the energy is about another, and r²SCAN+rVV10 mostly binds too strongly, so the true rate is probably higher, and may lie outside the range. A reaction may come first.", "150 °C": {"r²SCAN+rVV10": -21, "range_over_the_functionals": [-21, -11]}, "300 °C": {"r²SCAN+rVV10": -11, "range_over_the_functionals": [-11, -4]}}, "in_r²SCAN+rVV10": {"geometry": {"about": "A bond here is a distance within 0.4 Å of the sum of two covalent radii, or 0.3 Å with H.", "binding": "Its Ti is bonded to 1 C of the surface; 4 of its Cl are each bonded to 1 Ti of the surface.", "bonds_to_the_surface": {"adsorbate Ti (which had bonds to 4 Cl) to surface C (which had bonds to 5 Ti)": {"ang": [1.94], "bond_index_ICOBI": [1.2]}, "adsorbate Cl (which had bonds to 1 Ti) to surface Ti (which had 5 C among its neighbours)": {"ang": [2.56, 2.56, 2.56, 2.56], "bond_index_ICOBI": [0.33, 0.33, 0.33, 0.33]}}, "height_of_its_lowest_Ti_over_the_outermost_C_and_Ti_ang": 2.18, "its_most_changed_bonds_free_and_adsorbed_ang": {"Ti–Cl": [[2.172, 2.337], [2.172, 2.337], [2.172, 2.337], [2.172, 2.337]]}, "largest_move_in_the_slab_but_for_H_ang": {"C": 0.19}, "shortest_distance_to_its_periodic_images_ang": 6.56}, "parts_of_the_energy_eV": {"straining_the_slab": 0.57, "straining_the_adsorbate": 2.8, "joining_the_two_in_those_shapes": -6.47}, "rVV10's_term_within_the_whole_eV": -0.65, "bader_charges_e": {"net_on_the_adsorbate's_atoms": -0.67, "at_its_closest_bonds_before_and_after": {"adsorbate Ti (which had bonds to 4 Cl)": [2.03, 1.89], "surface C (which had bonds to 5 Ti)": [-1.74, -1.8], "adsorbate Cl (which had bonds to 1 Ti)": [-0.51, -0.64], "surface Ti (which had 5 C among its neighbours)": [1.78, 1.81]}}, "dipole_of_the_free_adsorbate_debye": 0.0, "work_function_clean_and_covered_eV": [4.51, 5.19], "d_band_centre_of_the_clean_site_from_the_fermi_level_eV": {"Ti": 1.78}, "vibrations": {"about": "Harmonic and unscaled. The slab is fixed but for atoms bonded to the adsorbate (unless 6.5 or more times as heavy as their partner), so some modes are partly the slab's. The zero-point change is with all of it fixed. The adsorbed list has only modes with over 12% of their kinetic energy on the adsorbate, so it may lack the Ti–C stretching against the surface, in which mostly the slab's lighter atom moves. Modes against the surface are rough, and those under 100 cm⁻¹ aren't listed.", "free_per_cm": [505, 502, 502, 384, 133, 133, 133, 113, 113], "adsorbed_per_cm": [687, 388, 387, 366, 329, 287, 283, 245, 233, 183, 175, 175, 164, 164, 158, 151], "change_of_zero_point_energy_on_adsorption_eV": 0.04}, "structure": {"about": "In Å, from the slab's nearest atom, with z along the outward normal.", "cell_ang": [[11.016, 0.0, 0.0], [0.0, 11.016, 0.0], [0.0, 0.0, 28.0]], "adsorbate": ["Ti 0.00 0.00 1.94", "Cl -2.26 -0.44 2.36", "Cl -0.44 2.26 2.36", "Cl 0.44 -2.26 2.36", "Cl 2.26 0.44 2.36"], "nearest_atoms_of_the_slab": ["C 0.00 0.00 0.00", "Ti 0.44 -2.20 -0.20", "Ti 2.19 0.44 -0.20", "Ti -2.20 -0.44 -0.20", "Ti -0.44 2.19 -0.20", "C 4.25 0.85 -0.21", "C 0.85 -4.25 -0.21", "C -4.26 -0.85 -0.21", "C -0.86 4.25 -0.21", "C -1.72 -2.58 -0.23", "C -2.58 1.72 -0.23", "C 1.72 2.58 -0.23", "C 2.58 -1.72 -0.23"]}}, "as_the_other_functionals_relaxed_it": {"rev-vdW-DF2": {"lattice_longer_by_percent": 0.0, "bond_from_its_Ti_to_C_ang": 1.96}, "vdW-DF2": {"lattice_longer_by_percent": 2.0, "bond_from_its_Ti_to_C_ang": 1.96}}, "orbital_levels_from_the_vacuum_eV": {"about": "An empty level within 1.2 eV of the vacuum is left out.", "r²SCAN+rVV10": {"free_adsorbate": {"highest_filled": -8.6, "lowest_empty": -4.53}}}, "runs_below": "They are those on the slab with its adsorbate, and any that ran out of memory. The references' had like inputs, and are left out with their warnings. The first steps were stopped after six on purpose, which the DFT code can call a failure.", "run_times": ["relaxations with a learned potential, and not DFT (109 atoms): 14 s on one shared H100.", "search for poses with the learned potential PET-MAD-S 1.6.0 and D3 (109 atoms): 626 s on 16 vCPUs (Intel Xeon).", "r²SCAN+rVV10 first steps from several poses in the DFT code, 2 runs (109 atoms): 609 to 878 s each on 8 vCPUs (AMD EPYC).", "r²SCAN+rVV10 forces at displaced structures, for vibrations, in the DFT code (109 atoms): 5,815 s on 8 vCPUs (AMD EPYC).", "r²SCAN+rVV10 single point (109 atoms): 1,194 s on 16 vCPUs (AMD EPYC).", "rev-vdW-DF2 relaxation (109 atoms): 129 s on 8 vCPUs (AMD EPYC).", "rev-vdW-DF2 single point (109 atoms): 66 s on 16 vCPUs (AMD EPYC).", "vdW-DF2 relaxation (109 atoms): 169 s on 8 vCPUs (AMD EPYC).", "vdW-DF2 single point (109 atoms): 83 s on 16 vCPUs (Intel Xeon).", "run in the DFT code that needed more memory: 390 s on 8 vCPUs (AMD EPYC)."]}